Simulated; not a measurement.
{"formula": "Sr2PtGa2", "space_group": "C2/m", "property": "electric field gradients and quadrupole couplings", "method": {"name": "r²SCAN", "program": "dft", "known_error": "These runs use's own PAW data, which differ from the ground state's."}, "notes": ["The gradients are for atoms at rest. Vzz is the tensor's principal value of largest size. A coupling is the size of eQVzz/h, for the isotope's tabulated quadrupole moment Q (Stone, IAEA, INDC(NDS)-0833, 2021). A site's number counts its element's sites in the structure's order.", "Spin–orbit coupling is left out, which can move the gradients at and beside Pt. In our tests it moved some heavy elements' by next to nothing, and Bi's in Bi₂Se₃ by over half.", "We haven't compared a gradient at Pt with measurement, so the known error doesn't cover it."], "caution": "Some of these results are doubtful; see the notes after them.", "structure": {"cell": {"a": 11.91, "b": 4.215, "c": 11.726, "beta": 114.39}, "sites": [["Sr", "4i", 0.1024, 0, 0.3874], ["Sr", "4i", 0.2865, 0, 0.8571], ["Pt", "4i", 0.436, 0, 0.1901], ["Ga", "4i", 0.0345, 0, 0.9118], ["Ga", "4i", 0.3936, 0, 0.3871]], "relaxed_in": "r²SCAN", "starting_structure": "a calculated one from the Alexandria database"}, "values": {"sites": {"Sr1": {"Vzz_1e21_V_per_m2": -2.36, "asymmetry": 0.64, "isotope": "87Sr", "quadrupole_coupling_size_MHz": 17.4, "highest_NQR_line_MHz": 2.81}, "Sr2": {"Vzz_1e21_V_per_m2": -4.18, "asymmetry": 0.84, "isotope": "87Sr", "quadrupole_coupling_size_MHz": 30.8, "highest_NQR_line_MHz": 4.83}, "Pt": {"Vzz_1e21_V_per_m2": 22.3, "asymmetry": 0.77, "Vzz_axis": "at 89° to its shortest bond (to Ga)"}, "Ga1": {"Vzz_1e21_V_per_m2": 4.81, "asymmetry": 0.03, "isotope": "69Ga", "quadrupole_coupling_size_MHz": 19.9, "highest_NQR_line_MHz": 9.94}, "Ga2": {"Vzz_1e21_V_per_m2": 9.0, "asymmetry": 0.86, "isotope": "69Ga", "quadrupole_coupling_size_MHz": 37.2, "highest_NQR_line_MHz": 20.8}}}, "ground_state": {"method": "r²SCAN", "program": "dft", "energy_above_hull_meV_per_atom": 55, "magnetic_order": "none"}, "notes_on_the_results": {"notes": ["By Löwdin's projections in the DFT code, Pt's d orbitals hold 9.08 electrons, and dxy + dx²−y² − (dxz + dyz)/2 − dz² is −0.14, with z along the axis of Vzz. These counts move charge from anions to cations, so they compare only between sites with like neighbours, and to about 0.03 electron. A positive imbalance makes Vzz more positive, but uneven p orbitals, which aren't counted, often outweigh it.", "The gradient at Pt is what is left of large parts that cancel.", "At Sr1, Sr2, Ga1 and Ga2, a coarser mesh of k-points may change the gradient by up to a quarter, or by 0.04 × 10²¹ V/m² where it is small.", "Where the asymmetry is near 1, Vzz's sign and axis say little."]}, "run_times": {"this_property": ["r²SCAN single point with electric field gradients (10 atoms, 1,680 k-points): 42 s on 16 vCPUs (Intel Xeon).", "r²SCAN single point with electric field gradients on a coarser k-mesh as a check (10 atoms, 675 k-points): 2.0 min on 4 vCPUs (Intel Xeon).", "r²SCAN single point (10 atoms, 400 k-points): 22 s on 16 vCPUs (AMD EPYC).", "Together these used 25 vCPU-minutes."]}}